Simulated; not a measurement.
{"formula": "Zr2NbAl", "space_group": "P4/mmm", "property": "electric field gradients and quadrupole couplings", "method": {"name": "r²SCAN", "program": "dft", "known_error": "In our tests on 74 crystals, 83 quadrupole couplings of various elements lay typically 10% from the measured ones, and within 25% four times in five, though small ones can be far off."}, "notes": ["The gradients are for atoms at rest. Vzz is the tensor's principal value of largest size. A coupling is the size of eQVzz/h, for the isotope's tabulated quadrupole moment Q (Stone, IAEA, INDC(NDS)-0833, 2021)."], "caution": "Some of these results are doubtful; see the notes after them.", "values": {"sites": {"Zr": {"Vzz_1e21_V_per_m2": 3.13, "asymmetry": 0.0, "isotope": "91Zr", "quadrupole_coupling_size_MHz": 13.3, "highest_NQR_line_MHz": 4.0}, "Nb": {"Vzz_1e21_V_per_m2": 4.29, "asymmetry": 0.0, "isotope": "93Nb", "quadrupole_coupling_size_MHz": 33.2, "highest_NQR_line_MHz": 5.53}, "Al": {"Vzz_1e21_V_per_m2": -1.41, "asymmetry": 0.0, "Vzz_axis": "along c (towards a neighbouring Nb)", "isotope": "27Al", "quadrupole_coupling_size_MHz": 4.99, "highest_NQR_line_MHz": 1.5}}}, "structure": {"cell": {"a": 3.508, "c": 6.484}, "sites": [["Zr", "2g", 0, 0, 0.2467], ["Nb", "1c", 0.5, 0.5, 0], ["Al", "1d", 0.5, 0.5, 0.5]], "relaxed_in": "r²SCAN", "starting_structure": "a calculated one from the Alexandria database"}, "ground_state": {"method": "r²SCAN", "program": "dft", "energy_above_hull_meV_per_atom": 80, "magnetic_order": "none"}, "notes_on_the_results": {"notes": ["By Löwdin's projections, Al's p orbital along the axis of Vzz holds 0.89 electrons, and the two across it 0.78 each on average. These counts move charge from anions to cations, so they compare only between sites with like neighbours, and to about 0.03 electron. In our tests an imbalance of under 0.2 electron followed the gradient poorly.", "At Zr and Nb, a coarser mesh of k-points may change the gradient by up to a quarter, or by 0.04 × 10²¹ V/m² where it is small.", "The remaining notes are on the crystal's structure and ground state.", "Another structure of this formula, one built by analogy with a form of Ti₂NbAl, in space group Cmcm, lies 29 meV per atom below the crystal."]}, "run_times": {"this_property": ["r²SCAN single point with electric field gradients (4 atoms, 12,288 k-points): 13 s on 16 vCPUs (Intel Xeon).", "r²SCAN single point with electric field gradients (4 atoms, 5,054 k-points): 14 s on 4 vCPUs (Intel Xeon).", "r²SCAN single point (4 atoms, 2,700 k-points): 15 s on 4 vCPUs (Intel Xeon).", "Together these used 5.4 vCPU-minutes."]}}